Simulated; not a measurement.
{"formula": "Sn2(SO4)F2·H2O", "space_group": "P2_1/c", "property": "orbital make-up of the electronic states", "method": {"name": "r²SCAN+rVV10, with Löwdin's projections of the states", "program": "our DFT code", "known_error": "In our tests on 61 crystals, our DFT code and VASP agreed within 0.05 eV on a centre and 1 point on a share nine times in ten, but another choice of orbitals often changes a share by 10 to 60% of itself, and typically moves a centre by 0.1 eV, or by 0.3 for an early metal's d and 0.7 for a metal's p."}, "notes": ["Our DFT code projects the states on free atoms' orbitals, made orthogonal by Löwdin's method, and our own script averages over energy, so counts and shares are approximate.", "A shell's centre is the mean energy of the middle 80% of its filled states, over all its element's atoms, and its marks are the means around their 10% and 90% points. Its count includes its share of the bonds, so a formally empty shell has one too.", "What a shell has below the lowest energy that is counted, as in the 2s bands of N, O and F, is left out, so its count can be short.", "Energies are from the valence-band top, and states are counted down to −12 eV, or −17 for Sn 5s. A shell may have gaps between its marks, so its centre is a mean and needn't be a level. Weight in a distant band can pull a mark far out, and the centre too.", "The shares of the highest filled and the lowest empty state are means over any states that are degenerate with them. Those within 0.3 eV can differ, since a flatter band nearby can outweigh that state.", "The rest of the states lies in shells that aren't named, such as most elements' outer s, or in no orbital, as between the atoms.", "These states are calculated without spin–orbit coupling, which would split Sn 5p.", "The remaining notes are on the crystal's structure and ground state.", "The gap in r²SCAN+rVV10 is typically 20 to 30% too narrow, by our tests."], "values": {"filled_shells": {"Sn 5s": {"electrons_per_atom": 1.8, "centre_eV": -3.32, "lower_mark_eV": -8.1, "upper_mark_eV": -0.3}, "Sn 5p": {"electrons_per_atom": 0.9, "centre_eV": -3.83, "lower_mark_eV": -7.8, "upper_mark_eV": -0.6}, "H 1s": {"electrons_per_atom": 0.4, "centre_eV": -8.15, "lower_mark_eV": -9.4, "upper_mark_eV": -5.3}, "S 3p": {"electrons_per_atom": 1.2, "centre_eV": -7.04, "lower_mark_eV": -8.3, "upper_mark_eV": -4.7}, "O 2p": {"electrons_per_atom": 4.9, "centre_eV": -4.16, "lower_mark_eV": -8.2, "upper_mark_eV": -1.5}, "F 2p": {"electrons_per_atom": 5.6, "centre_eV": -4.32, "lower_mark_eV": -6.4, "upper_mark_eV": -2.7}}, "shares_within_0.3_eV_of_the_valence_band_top_percent": {"Sn 5s": 44, "O 2p": 30, "Sn 5p": 13, "F 2p": 11, "the rest": 2}, "shares_within_0.3_eV_of_the_conduction_band_bottom_percent": {"Sn 5p": 75, "O 2p": 5, "F 2p": 3, "Sn 5s": 3, "S 3p": 1, "the rest": 14}, "shares_of_the_highest_filled_state_percent": {"Sn 5s": 42, "O 2p": 32, "Sn 5p": 15, "F 2p": 10, "the rest": 2}, "shares_of_the_lowest_empty_state_percent": {"Sn 5p": 77, "O 2p": 3, "F 2p": 2, "Sn 5s": 2, "S 3p": 1, "the rest": 15}}, "structure": {"cell": {"a": 6.911, "b": 12.603, "c": 7.169, "beta": 90.5}, "sites": [["Sn", "4e", 0.1708, 0.1801, 0.1609], ["Sn", "4e", 0.2603, 0.0166, 0.6735], ["H", "4e", 0.4415, 0.6803, 0.452], ["H", "4e", 0.446, 0.732, 0.2512], ["S", "4e", 0.2582, 0.5857, 0.7312], ["O", "4e", 0.081, 0.5906, 0.8421], ["O", "4e", 0.2485, 0.0024, 0.0933], ["O", "4e", 0.2924, 0.6863, 0.6309], ["O", "4e", 0.4222, 0.566, 0.8652], ["O", "4e", 0.4864, 0.1806, 0.1671], ["F", "4e", 0.2418, 0.1333, 0.4589], ["F", "4e", 0.2697, 0.1627, 0.8374]], "relaxed_in": "r²SCAN+rVV10", "starting_structure": "a calculated one from the Materials Project"}, "ground_state": {"method": "r²SCAN+rVV10", "program": "our DFT code", "energy_above_hull_meV_per_atom": 81, "magnetic_order": "none"}, "run_times": {"this_property": ["Our DFT code, r²SCAN+rVV10 single point with density of states (48 atoms, 48 k-points, 320-point k-mesh for the density of states): 2.2 min on 16 vCPUs (AMD EPYC)."]}}